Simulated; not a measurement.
{"material": "amorphous Hf₃₈La₃₃Si₂₉ oxide", "nominal_atomic_percent": {"Hf": 13.4, "La": 11.64, "O": 64.73, "Si": 10.23}, "how_its_cells_were_made": "The learned potential PET-MAD-S 1.6 cooled 6 melts of about 101 atoms (starting temperature 4500 K) at 98 to 99 K/ps, with its pressure corrected to DFT's, to 45% of their starting temperature, and then to 300 K in a few ps. VASP, in r²SCAN+rVV10 without spin, then relaxed each glass's atoms and volume at 0 K. Springs kept the hot anions from pairing. So fast a quench leaves more disorder than a real glass has, and the composition may really crystallise or unmix.", "cell": "Number 4 of 6. One cell's values scatter about the glass's.", "atoms_in_the_cell": {"Hf": 14, "La": 12, "O": 66, "Si": 10}, "structure": {"method": "A learned potential's quench, last relaxed in r²SCAN+rVV10 by our DFT code.", "cubic_cell_side_angstrom": 11.294, "positions_angstrom": {"Hf": [[7.03, 0.73, 1.26], [7.14, 10.09, 7.48], [1.0, 10.62, 5.1], [3.38, 4.36, 5.76], [1.74, 9.73, 8.36], [4.07, 4.05, 9.13], [2.4, 1.44, 7.46], [5.52, 3.55, 0.44], [9.19, 0.51, 3.48], [8.67, 8.66, 4.47], [7.77, 5.34, 10.35], [0.0, 8.74, 2.56], [7.55, 5.9, 2.62], [10.26, 8.24, 7.76]], "La": [[5.92, 0.95, 4.99], [1.74, 7.1, 5.2], [9.1, 2.07, 7.23], [0.88, 5.08, 8.75], [3.12, 0.89, 2.0], [8.11, 8.83, 0.62], [10.98, 11.0, 10.83], [4.31, 7.53, 9.83], [6.7, 5.69, 6.31], [2.37, 5.28, 1.57], [5.01, 9.04, 2.78], [0.53, 2.68, 4.52]], "O": [[4.78, 4.57, 7.3], [2.3, 9.02, 10.25], [6.22, 8.03, 7.86], [2.36, 3.11, 8.59], [11.08, 9.71, 8.92], [5.2, 2.37, 9.73], [5.81, 4.9, 10.0], [4.44, 1.32, 7.45], [7.63, 2.2, 11.24], [1.53, 9.05, 3.88], [3.64, 3.91, 11.26], [8.76, 8.84, 6.52], [8.69, 4.54, 6.23], [4.82, 4.55, 2.18], [3.72, 10.19, 0.96], [10.58, 1.62, 2.54], [10.67, 6.34, 6.98], [6.91, 4.41, 3.8], [2.18, 5.55, 6.83], [7.86, 0.19, 6.42], [5.45, 10.13, 6.36], [2.37, 5.0, 4.11], [6.36, 10.2, 1.1], [7.44, 1.4, 3.07], [3.09, 7.7, 1.06], [9.17, 6.49, 11.25], [3.07, 5.8, 9.45], [6.59, 7.49, 1.9], [2.77, 10.55, 6.43], [8.13, 6.34, 8.46], [10.91, 5.02, 4.74], [0.56, 6.7, 2.7], [10.48, 10.19, 4.03], [6.82, 2.42, 7.56], [7.51, 7.05, 4.46], [7.21, 4.76, 0.91], [10.87, 7.12, 9.36], [6.4, 0.08, 8.83], [0.64, 0.76, 6.51], [10.47, 7.49, 4.52], [10.81, 8.38, 0.44], [7.66, 10.24, 3.93], [1.63, 0.66, 3.84], [1.04, 1.3, 0.55], [6.73, 7.39, 10.35], [9.46, 5.52, 2.68], [0.57, 5.8, 11.25], [8.88, 3.84, 9.61], [4.61, 11.15, 3.53], [1.24, 9.87, 1.32], [11.02, 3.72, 6.97], [4.71, 2.98, 4.41], [1.86, 0.23, 9.01], [5.27, 1.78, 1.29], [0.65, 8.87, 6.71], [9.28, 8.35, 2.53], [9.7, 1.66, 4.98], [8.38, 8.99, 9.04], [10.25, 2.92, 0.31], [9.6, 1.29, 9.61], [3.88, 8.36, 5.19], [3.55, 8.7, 7.85], [8.97, 11.14, 1.21], [1.05, 3.4, 2.09], [4.86, 5.52, 4.74], [2.45, 2.63, 5.84]], "Si": [[5.76, 1.54, 8.43], [4.0, 9.39, 6.4], [0.09, 2.35, 1.33], [10.59, 6.15, 3.59], [5.3, 4.31, 3.71], [10.23, 4.96, 6.27], [7.39, 7.69, 8.91], [10.74, 6.92, 10.99], [2.53, 9.17, 0.58], [9.07, 2.51, 10.55]]}}, "density": {"method": "The volume that VASP's r²SCAN+rVV10 gave after the learned potential's quench.", "known_error": "It was 4% from the measured density (root mean square) in 45 oxide glasses and dense films.", "g_per_cm3": 6.34}, "thermal_conductivity": {"method": "Calculated by the harmonic theory of Allen and Feldman, in r²SCAN+rVV10 without spin, by our plane-wave PAW DFT code. That relaxed the cell's atoms again at its volume, to 0.003 eV/Å, and found its force constants by perturbation theory, at 500 eV and Γ. They were interpolated to 4×4×4 wavevectors, with the long-ranged forces of the Born charges. A mode's diffusivity sums its couplings to the others by the heat flux, and we gave that sum's delta function a Gaussian's standard deviation of 1.1 meV, which is four spacings of the lower half of the modes. The modes have Bose–Einstein statistics, and the structure is frozen at every temperature. Anharmonicity, the long free paths of sound waves, any electrons' heat and a film's interfaces are left out.", "known_error": "It usually reads low, and it failed its check on films. For about 55 bulk oxide glasses at room temperature, it gave a median 0.8 of the measured value, and 0.65 to 1.1 for eight in ten. About a quarter of those were measured as diffusivities, which we multiplied by our own heat capacities. For 19 oxide and nitride films the median was 0.8 too, but that range was 0.5 to 1.6, and it predicted the changes between one laboratory's films no better than assuming none. In–Zn and In–Ga–Zn oxides read 0.45 to 0.75, and no oxide of Hf or Zr could be checked. Other temperatures are nearly unchecked, and the cold values can be much lower still, as Si₃N₄'s was at 100 K.", "at_300_k_w_per_m_k": 0.609, "along_x_y_and_z_at_300_k_w_per_m_k": [0.602, 0.593, 0.631], "by_temperature_w_per_m_k": {"100 K": 0.339, "150 K": 0.443, "200 K": 0.517, "250 K": 0.57, "300 K": 0.609, "400 K": 0.657, "500 K": 0.685, "600 K": 0.703}}, "dielectric_response": {"method": "Perturbation theory in r²SCAN+rVV10 by our DFT code, on a shifted 2×2×2 mesh, with the ions' part from the harmonic modes at Γ. One soft mode can dominate that part in a cell.", "known_error": "These weren't themselves checked against measurements. In 356 oxide cells both constants were a median 2% above those of a method in VASP, whose static constant erred by about 25% against measured oxides. That one was 1.6 to 1.8 times too high for five of nine films with much La or Zr, and only 0.4 to 0.6 of the four highest measured constants, those of Nb₂O₅, SrTa₂O₆, LaLuO₃ and a bismuth borate.", "electronic_dielectric_constant": 3.61, "static_dielectric_constant": 16.9, "mean_born_charges_e": {"Hf": 4.64, "La": 4.15, "O": -2.23, "Si": 3.26}}, "run_times": ["r²SCAN+rVV10 relaxation, perturbation theory with a field and Allen–Feldman sums in our DFT code (102 atoms): 727 s on 16 vCPUs (AMD EPYC)."]}